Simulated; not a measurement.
{"formula": "LiAgYCl5", "space_group": "C2/c", "property": "effective masses", "method": {"name": "r²SCAN+rVV10 without spin–orbit coupling or phonons, as the bare bands' conductivity masses, averaged over each edge's carriers at 300 K", "program": "The DFT code and BoltzTraP2 26.3.1", "known_error": "We have no test on bands as narrow as its holes', whose masses depend strongly on the functional, and whose real carriers often hop as small polarons, while in our tests the electrons' masses of 12 semiconductors were 8% off HSE06's."}, "notes": ["A carrier's mass is the harmonic mean over directions.", "The distance to the next band is the least at one k-point, among the states within 0.1 eV of the edge.", "A density-of-states mass gives the effective density of states at 300 K, and can lie under the conductivity mass where a band isn't parabolic.", "The remaining notes are on the crystal's structure and ground state.", "r²SCAN+rVV10 puts Cu's and Ag's filled d levels too high, so such a compound's gap is typically 1 to 2 eV too narrow, and can close."], "structure": {"cell": {"a": 7.195, "b": 12.352, "c": 9.533, "beta": 110.02}, "sites": [["Li", "4e", 0, 0.285, 0.25], ["Ag", "4e", 0, 0.5623, 0.25], ["Y", "4a", 0, 0, 0], ["Cl", "4e", 0, 0.9082, 0.25], ["Cl", "8f", 0.1551, 0.404, 0.4548], ["Cl", "8f", 0.1819, 0.173, 0.1427]], "relaxed_in": "r²SCAN+rVV10", "starting_structure": "a calculated one from the Alexandria database"}, "values": {"electron_mass_mₑ": 1.1, "electron_masses_by_direction_mₑ": {"at 18° from c": 0.68, "at 18° from the normal to the bc plane": 1.2, "along b": 2.0}, "electron_density_of_states_mass_mₑ": 0.96, "effective_density_of_conduction_states_at_300_K_per_cm3": 2.4e+19, "conduction_bottom_at": "Γ", "distance_to_the_next_conduction_band_eV": 0.23, "hole_mass_mₑ": 4.4, "hole_masses_by_direction_mₑ": {"at 22° from [101]": 2.0, "at 5° from [10−1]": 8.0, "along b": 19}, "hole_density_of_states_mass_mₑ": 5.9, "effective_density_of_valence_states_at_300_K_per_cm3": 3.6e+20, "valence_top_at": "Γ", "distance_to_the_next_valence_band_eV": 0.05}, "ground_state": {"method": "r²SCAN+rVV10", "program": "dft", "energy_above_hull_meV_per_atom": 46, "magnetic_order": "none"}, "run_times": {"this_property": ["r²SCAN+rVV10 single point with band energies, 5 runs (16 atoms, 24 k-points): from 15 s (bands at 42 k-points) to 60 s (bands at 320 k-points) on 16 vCPUs (Intel Xeon), summing to 3.0 min.", "BoltzTraP2, band interpolation and Boltzmann transport (16 atoms, 6 bands, 558 irreducible k-points): 5 s on 4 vCPUs (AMD EPYC).", "Together these used 49 vCPU-minutes."]}}